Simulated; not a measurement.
{"formula": "AgBiSnSe3", "space_group": "P2_1/m", "property": "refractive index and optical absorption", "method": {"name": "r²SCAN+rVV10 by independent particles, moved to HSE06's gap, without excitons, local fields, phonons or spin–orbit coupling", "program": "dft", "known_error": "In our tests on 54 crystals with direct gaps over 1.2 eV, it missed the refractive index measured below the gap by 3% on average, while Abbe numbers were about a quarter too high, and absorption near the edge was often only half the measured."}, "notes": ["If p, d or f levels of Bi form a band edge, spin–orbit coupling mixes them, which can shrink the spread between polarisations.", "The onsets share the error of HSE06's gap. In our tests on 56 compounds of Tl, Pb or Bi, HSE06 without spin–orbit coupling missed the measured gap by 0.5 eV on average, and was usually too wide.", "Coordinates of k are in the reciprocal axes of the conventional cell.", "The remaining notes are on the crystal's structure and ground state.", "The ground state's two gaps alone don't show whether spin–orbit coupling has inverted the bands.", "r²SCAN+rVV10 puts Cu's and Ag's filled d levels too high, so such a compound's gap is typically 0.6 to 1.1 eV too narrow, and can close.", "With spin–orbit coupling a gap in r²SCAN+rVV10 is usually too narrow, unless the bands are inverted, so it needn't be nearer the real one than the gap without."], "caution": "Some of these results are doubtful; see the notes after them.", "structure": {"cell": {"a": 8.428, "b": 4.086, "c": 9.283, "beta": 100.88}, "sites": [["Ag", "2e", 0.0748, 0.25, 0.0917], ["Bi", "2e", 0.6856, 0.25, 0.6406], ["Sn", "2e", 0.2135, 0.25, 0.7761], ["Se", "2e", 0.0866, 0.25, 0.3781], ["Se", "2e", 0.5778, 0.25, 0.3339], ["Se", "2e", 0.7378, 0.25, 0.9915]], "relaxed_in": "r²SCAN+rVV10", "starting_structure": "a calculated one from the Alexandria database"}, "values": {"refractive_index_at_long_wavelengths": 4.02, "electronic_permittivity": 16.1, "refractive_index_at_589_nm": 5.64, "refractive_index_at_589_nm_by_polarisation": {"at 32° from c": 4.5, "at 21° from a": 6.03, "along b": 6.25}, "birefringence_at_long_wavelengths": 0.639, "birefringence_at_589_nm": 1.744, "abbe_number": null, "onset_of_direct_absorption_at_1_per_μm_eV": 1.4, "onset_above_band_gap_eV": 0.15, "onset_of_direct_absorption_at_10_per_μm_eV": 1.79, "direct_absorption_at_589_nm_per_μm": 45, "efficiency_of_an_ideal_solar_cell_0.5_μm_thick_by_direct_absorption_percent": 28.2}, "ground_state": {"method": "r²SCAN+rVV10", "program": "dft", "energy_above_hull_meV_per_atom": 74, "magnetic_order": "none"}, "notes_on_the_results": {"notes": ["Every transition is moved up by 0.30 eV, which makes the least direct gap 1.39 eV, as in HSE06. The band gap in HSE06 is 1.25 eV, and without phonons nothing is absorbed between the two.", "The transition across r²SCAN+rVV10's least direct gap, at a point near k = (0.02, 0.09, −0.48), is allowed: its Kane energy 2|p|²/m is 1.86 eV, as a mean over polarisations.", "Some polarisation reaches 1 per μm at 1.39 eV, and at 1.52 eV all of them do, a spread of 0.13 eV. The first polarisation lies along b and the last at 23° from a, 90° apart.", "Up to 8 eV, the mean ε₂, smoothed by 0.1 eV, has a peak of 25 at 2.6 eV.", "Light of 589 nm lies above the direct gap, so the index there is the real part of a complex one, which we haven't tested and which can change fast with the wavelength. The mean index doesn't rise from 656 nm to 486, where it is 5.73 and 4.52, so it has no Abbe number.", "Sunlight (AM1.5G) offers 37.7 mA/cm² above the band gap of 1.25 eV, of which a film 500 nm thick on a mirror, with no reflection at its front, absorbs 32.3 by direct transitions. With only the radiative loss of a perfect absorber with that gap, a film's efficiency would be 28.2%.", "Spin–orbit coupling, which is left out, narrows the least direct gap by 0.37 eV, and may move the onsets by as much. A solar cell's efficiency could be far from this one."]}, "run_times": {"this_property": ["HSE06 single point with band energies (12 atoms, 48 k-points, bands at 10 k-points): 40 s on 16 vCPUs (AMD EPYC).", "r²SCAN+rVV10 single point with independent-particle optics (12 atoms, 60 k-points, 30-point k-mesh for the optics, 153 bands, k·p interpolation between the k-points): 77 s on 4 vCPUs (AMD EPYC).", "r²SCAN+rVV10 single point with independent-particle optics (12 atoms, 60 k-points, 1 k-point for the optics, 19 empty bands): 38 s on 4 vCPUs (AMD EPYC).", "Together these used 18 vCPU-minutes."]}}